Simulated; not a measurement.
{"material": "amorphous Hf₈₆Ti₁₄ oxide", "family": "amorphous high-κ oxides", "design": {"base": "Hf", "second": "Ti", "second_percent": 14, "third": null, "third_percent": 0, "fourth": null, "fourth_percent": 0, "nitrogen": 0}, "nominal_atomic_percent": {"Hf": 28.67, "O": 66.67, "Ti": 4.67}, "method": "One cell of this glass, which learned potentials quenched from the melt and DFT then relaxed. One cell's values scatter about the glass's. Springs kept the hot anions from pairing. So fast a quench leaves more disorder than a real glass has, and the composition may really crystallise or unmix. VASP then calculated the cells in r²SCAN+rVV10 at one k-point, without spin. A cell counts as relaxed if no force is over 0.15 eV/Å. A learned potential proposes how the ions follow a strain or a field, and directions in which it slides are pinned. That can leave one cell's modulus a fifth too high. The moduli are Voigt's averages, an upper bound. Neighbours are counted within 1.32 times the cation's usual distance to its three nearest anions, and their means are over the cations. The mean bond length averages each kind of bond's median. The formation energy is from the elements' crystals and molecules, whose runs had their own cutoff and k-meshes, with no correction. The electrons' responses are plain r²SCAN's. The spectrum is of independent electrons on a finer mesh, with the empty bands raised by HSE06's shift. Tauc's line is fitted where α is 30,000 to 200,000 per cm, and no gap is given where it ends well below the cells' lowest transitions. The index is at 633 nm, from ε∞ in a finite field, with that spectrum's dispersion.", "check_against_measurements": {"summary": "Against measurements on dense films and bulk glasses of oxides and oxynitrides, this method's mean error, and its root-mean-square error in a change, were: density 1% low and 5% (45 cases); Young's modulus 18% low and 21% (29 cases); index 1% high and 3% (34 cases); dielectric constant κ 3% low and 37% (76 cases); Tauc gap 13% low and 23% (31 cases, and 1 with no value). Over amorphous materials of all sorts, they were 1% high and 2% for 50 bond lengths, and 1% high and 13% for 53 coordination numbers. No formation energy or thermal conductivity was compared.", "properties": {"density": {"bar": "met", "least_change_taken_as_resolved": "12%"}, "Young's modulus": {"bar": "missed, with an error in a change of 21% (23% among films), against a bar of 11% and 64% for predicting no change", "least_change_taken_as_resolved": "26%"}, "refractive index": {"bar": "missed, with an error in a change of 4.1% among films, against a bar of 3.5% and 19% for predicting no change", "least_change_taken_as_resolved": "7%"}, "dielectric constant κ": {"bar": "missed, with an error in a change of 37% (45% among films), against a bar of 15% and 90% for predicting no change", "least_change_taken_as_resolved": "57%"}, "Tauc gap": {"bar": "missed, with an error in a change of 23%, against a bar of 9% and 39% for predicting no change", "least_change_taken_as_resolved": "26%"}, "mean bond length": {"bar": "missed, with an error in a change of 2.7% among films, against a bar of 2% and 22% for predicting no change", "least_change_taken_as_resolved": "4%"}, "mean coordination number": {"bar": "missed, with an error in a change of 13% (15% among films), against a bar of 10% and 69% for predicting no change", "least_change_taken_as_resolved": "17%"}}}, "atoms_in_the_cell": {"Hf": 29, "O": 66, "Ti": 4}, "density_g_per_cm3": 8.952, "youngs_modulus_gpa": 149.391, "mean_coordination": 6.333, "mean_bond_length_angstrom": 2.09, "formation_energy_ev_per_atom": -3.688, "bulk_modulus_gpa": 136.865, "shear_modulus_gpa": 56.67, "failures": [], "structure_from_the_learned_potential": {"cubic_cell_side_angstrom": 10.623, "positions_angstrom": {"Hf": [[8.153, 3.37, 5.539], [2.537, 1.643, 8.624], [4.603, 4.615, 9.013], [6.988, 8.886, 1.751], [4.403, 10.471, 0.564], [1.168, 7.488, 5.591], [10.524, 5.177, 2.907], [8.663, 0.831, 1.169], [9.122, 5.81, 8.481], [9.674, 10.521, 4.331], [6.036, 7.665, 9.066], [6.197, 1.102, 3.057], [4.849, 2.307, 6.026], [1.174, 0.688, 1.595], [0.71, 2.554, 4.5], [4.289, 5.836, 1.393], [1.192, 4.852, 10.303], [9.964, 8.007, 0.634], [7.614, 3.703, 0.365], [0.013, 9.423, 7.967], [7.698, 0.476, 7.028], [3.045, 10.467, 4.483], [7.316, 5.879, 2.685], [5.564, 8.011, 4.428], [2.122, 8.155, 2.098], [9.829, 2.069, 8.962], [8.618, 7.675, 5.727], [2.487, 7.653, 9.357], [4.659, 10.008, 7.48]], "O": [[6.164, 3.72, 9.653], [10.14, 6.644, 4.735], [8.264, 7.289, 1.459], [6.439, 0.208, 1.116], [2.052, 2.136, 2.81], [5.835, 1.09, 7.329], [7.595, 6.539, 9.479], [9.346, 7.773, 7.671], [5.725, 8.778, 0.12], [1.637, 8.23, 7.426], [6.539, 9.414, 7.985], [7.21, 4.877, 4.41], [4.901, 6.127, 4.856], [3.068, 8.878, 0.362], [4.339, 9.228, 5.581], [3.915, 4.23, 2.671], [0.217, 5.304, 7.376], [8.513, 2.451, 7.385], [4.671, 1.704, 1.697], [9.08, 0.07, 8.358], [10.468, 1.144, 0.136], [5.651, 7.185, 2.361], [5.386, 5.992, 7.755], [6.17, 4.863, 1.408], [6.614, 7.521, 6.127], [0.872, 0.687, 8.162], [4.111, 8.331, 8.427], [2.312, 6.532, 0.524], [6.176, 3.781, 6.544], [9.302, 4.066, 9.625], [3.388, 4.121, 0.136], [7.555, 7.749, 3.839], [10.382, 9.072, 5.725], [9.714, 3.797, 4.29], [0.828, 4.145, 1.432], [2.51, 5.608, 8.7], [3.322, 0.822, 6.67], [8.179, 5.52, 6.639], [3.633, 3.211, 7.857], [1.161, 0.486, 4.617], [0.35, 7.001, 2.144], [10.484, 6.381, 10.012], [6.847, 1.901, 4.939], [8.625, 9.532, 0.489], [8.054, 10.435, 2.982], [1.255, 2.979, 6.33], [2.38, 5.899, 5.905], [0.666, 8.781, 9.739], [7.495, 2.378, 2.01], [1.489, 4.473, 3.948], [3.674, 3.717, 5.27], [2.07, 8.564, 4.215], [4.482, 1.258, 4.298], [9.477, 1.52, 5.32], [2.936, 10.207, 2.4], [0.433, 9.413, 1.819], [2.56, 1.445, 0.238], [8.149, 1.895, 10.161], [8.064, 9.781, 5.575], [4.043, 0.317, 9.247], [8.812, 4.799, 1.851], [5.541, 9.673, 3.176], [1.14, 3.187, 9.044], [4.718, 6.389, 10.125], [10.16, 1.237, 2.708], [3.199, 6.672, 2.95]], "Ti": [[6.216, 5.584, 6.153], [1.771, 4.559, 7.137], [3.282, 2.85, 1.604], [3.255, 5.099, 4.3]]}}, "structure_relaxed_by_dft": {"cubic_cell_side_angstrom": 10.602, "positions_angstrom": {"Hf": [[8.149, 3.366, 5.536], [2.526, 1.633, 8.593], [4.594, 4.605, 8.981], [6.98, 8.867, 1.758], [4.391, 10.447, 0.57], [1.156, 7.475, 5.587], [10.491, 5.175, 2.902], [8.64, 0.826, 1.162], [9.115, 5.793, 8.464], [9.649, 10.507, 4.324], [6.023, 7.652, 9.054], [6.189, 1.099, 3.06], [4.838, 2.3, 6.016], [1.168, 0.687, 1.597], [0.704, 2.548, 4.48], [4.283, 5.825, 1.388], [1.213, 4.832, 10.288], [9.94, 7.983, 0.631], [7.605, 3.698, 0.368], [0.006, 9.399, 7.947], [7.67, 0.486, 7.01], [3.04, 10.449, 4.484], [7.291, 5.866, 2.676], [5.517, 7.98, 4.407], [2.118, 8.144, 2.102], [9.818, 2.054, 8.944], [8.585, 7.666, 5.705], [2.477, 7.632, 9.339], [4.647, 9.982, 7.467]], "O": [[6.146, 3.707, 9.64], [10.106, 6.639, 4.701], [8.256, 7.269, 1.475], [6.439, 0.214, 1.115], [2.049, 2.142, 2.803], [5.807, 1.09, 7.319], [7.607, 6.547, 9.485], [9.327, 7.747, 7.644], [5.706, 8.767, 0.125], [1.641, 8.219, 7.41], [6.527, 9.386, 7.96], [7.205, 4.874, 4.407], [4.89, 6.085, 4.851], [3.052, 8.865, 0.356], [4.34, 9.207, 5.568], [3.901, 4.223, 2.665], [0.231, 5.311, 7.344], [8.499, 2.455, 7.375], [4.667, 1.695, 1.695], [9.061, 0.072, 8.336], [10.447, 1.126, 0.131], [5.631, 7.165, 2.348], [5.406, 5.988, 7.754], [6.148, 4.852, 1.402], [6.588, 7.5, 6.097], [0.873, 0.67, 8.136], [4.1, 8.306, 8.408], [2.321, 6.515, 0.535], [6.155, 3.773, 6.538], [9.29, 4.056, 9.603], [3.383, 4.118, 0.13], [7.516, 7.742, 3.819], [10.365, 9.063, 5.725], [9.691, 3.788, 4.268], [0.824, 4.134, 1.44], [2.513, 5.59, 8.674], [3.302, 0.808, 6.636], [8.167, 5.493, 6.632], [3.623, 3.198, 7.828], [1.15, 0.481, 4.588], [0.368, 6.986, 2.13], [10.489, 6.36, 9.978], [6.838, 1.882, 4.959], [8.607, 9.506, 0.489], [8.032, 10.418, 2.982], [1.241, 2.96, 6.325], [2.387, 5.907, 5.891], [0.656, 8.758, 9.723], [7.47, 2.38, 2.011], [1.478, 4.479, 3.95], [3.633, 3.694, 5.266], [2.073, 8.549, 4.219], [4.476, 1.26, 4.283], [9.456, 1.535, 5.306], [2.925, 10.196, 2.39], [0.42, 9.394, 1.827], [2.557, 1.447, 0.241], [8.139, 1.897, 10.139], [8.045, 9.763, 5.563], [4.024, 0.312, 9.225], [8.786, 4.792, 1.838], [5.515, 9.652, 3.157], [1.145, 3.163, 9.039], [4.711, 6.375, 10.1], [10.133, 1.242, 2.706], [3.21, 6.672, 2.965]], "Ti": [[6.211, 5.567, 6.142], [1.783, 4.548, 7.097], [3.28, 2.838, 1.587], [3.246, 5.085, 4.287]]}}, "run_times": ["melt and quench on the learned potential PET-MAD-S 1.6 (with VASP's single points, to correct its pressure), 6 runs (99 to 102 atoms): 3,629 to 7,085 s each on 4 vCPUs (AMD EPYC, Intel Xeon).", "r²SCAN+rVV10 relaxation in VASP, 6 runs (99 to 102 atoms): 556 to 4,049 s each on 16 vCPUs (AMD EPYC, Intel Xeon).", "r²SCAN response to a field in VASP, 4 runs (99 to 102 atoms): 804 to 2,053 s each on 16 vCPUs (AMD EPYC, Intel Xeon).", "r²SCAN+rVV10 force constants in VASP, 4 runs (99 to 102 atoms): 617 to 2,184 s each on 16 vCPUs (AMD EPYC, Intel Xeon).", "r²SCAN+rVV10 elastic constants in VASP, 6 runs (99 to 102 atoms): 1,114 to 2,210 s each on 16 vCPUs (AMD EPYC, Intel Xeon).", "HSE06 levels in VASP, 4 runs (99 to 102 atoms): 200 to 335 s each on 16 vCPUs (AMD EPYC, Intel Xeon).", "r²SCAN optical spectrum in VASP, 4 runs (99 to 102 atoms): 556 to 838 s each on 16 vCPUs (AMD EPYC, Intel Xeon)."]}